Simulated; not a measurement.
{"formula": "PtGa", "space_group": "P6_3/mmc", "property": "electric field gradients and quadrupole couplings", "method": {"name": "r²SCAN", "program": "dft", "known_error": "These runs use's own PAW data, which differ from the ground state's."}, "notes": ["The gradients are for atoms at rest. Vzz is the tensor's principal value of largest size. A coupling is the size of eQVzz/h, for the isotope's tabulated quadrupole moment Q (Stone, IAEA, INDC(NDS)-0833, 2021).", "Spin–orbit coupling is left out, which can move the gradients at and beside Pt. In our tests it moved some heavy elements' by next to nothing, and Bi's in Bi₂Se₃ by over half.", "We haven't compared a gradient at Pt with measurement, so the known error doesn't cover it."], "caution": "Some of these results are doubtful; see the notes after them.", "values": {"sites": {"Pt": {"Vzz_1e21_V_per_m2": -38.3, "asymmetry": 0.0, "Vzz_axis": "along c (towards a neighbouring Pt)"}, "Ga": {"Vzz_1e21_V_per_m2": 3.19, "asymmetry": 0.0, "isotope": "69Ga", "quadrupole_coupling_size_MHz": 13.2, "highest_NQR_line_MHz": 6.6}}}, "structure": {"cell": {"a": 3.769, "c": 5.483}, "sites": [["Pt", "2a", 0, 0, 0], ["Ga", "2c", "1/3", "2/3", 0.25]], "relaxed_in": "r²SCAN", "starting_structure": "a calculated one from the Alexandria database"}, "ground_state": {"method": "r²SCAN", "program": "dft", "energy_above_hull_meV_per_atom": 0, "magnetic_order": "none"}, "notes_on_the_results": {"notes": ["By Löwdin's projections in the DFT code, Pt's d orbitals hold 9.01 electrons, and dxy + dx²−y² − (dxz + dyz)/2 − dz² is +0.12, with z along the axis of Vzz. These counts move charge from anions to cations, so they compare only between sites with like neighbours, and to about 0.03 electron. A positive imbalance makes Vzz more positive, but uneven p orbitals, which aren't counted, often outweigh it.", "The gradient at Pt is what is left of large parts that cancel.", "At Ga, a coarser mesh of k-points may change the gradient by up to a quarter, or by 0.04 × 10²¹ V/m² where it is small."]}, "run_times": {"this_property": ["r²SCAN single point with electric field gradients (4 atoms, 18,900 k-points): 42 s on 4 vCPUs (Intel Xeon).", "r²SCAN single point with electric field gradients on a coarser k-mesh as a check (4 atoms, 7,260 k-points): 16 s on 4 vCPUs (Intel Xeon).", "r²SCAN single point (4 atoms, 3,600 k-points): 13 s on 4 vCPUs (AMD EPYC).", "Together these used 4.7 vCPU-minutes."]}}